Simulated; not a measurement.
{"material": "amorphous SiO₂/largely crystalline HfO₂ with an oxide layer of 75% Zr and 25% Gd", "family": "dipole layers between amorphous silica and largely crystalline hafnia", "design": {"dopant": "Gd", "codopant": "Zr", "share": 75}, "added_cations_1e14_per_cm2": {"Gd": 1.81, "Zr": 5.44}, "method": "Learned potentials made this structure. NEP89 quenched the two films, and PET-MAD relaxed them, and then, with every mass set to 25 u, melted the middle of the stack at 5000 K, held it at 3200 K for 4.5 ps, cooled it to 1400 K in 9 ps and then to 100 K, and relaxed it. r²SCAN in VASP at 420 eV (PAW, Γ point, dipole correction) then relaxed it for up to 12 steps, towards 0.12 eV/Å. Atoms tagged 0 stayed where the potentials put them, and those tagged 2 moved as one body. A threshold shift is the vacuum step of a blank, which is the same stack with a layer of HfO₂, less this stack's. The learned potential is poor for open 4f shells, so it melted Y in place of Gd, and only the DFT relaxation tells the two apart. There Gd is trivalent, with its 4f electrons held in the core, so their levels are left out of the gap. Our DFT code has no PAW file of Eu, Gd or Yb with 4f in the core, so VASP calculated these cells. The undoped ones are our DFT code's.", "check_against_measurements": "This method missed its check: for six elements, differences between mean shifts were 0.32 V off, where 0.25 was allowed and predicting no change gives 0.44. That supports a large change's direction, and not its size. The other quantities are unchecked. Measured with Gd alone, in other stacks: about −0.35 V from a cap of unknown dose, though +0.11 V without the gate's silicon overlayer (Caraveo-Frescas et al., Applied Physics Letters, 2012). No measured shift was compared for Zr.", "limits": "There is no silicon channel, gate metal or fixed charge, and the layer was put at the interface by hand. The potentials have no explicit long-range electrostatics. PET-MAD's energies favour large dipoles more than r²SCAN's do, so it probably exaggerates differences between layers. The slab's free faces can set its gap. The melt's height is fixed by an assumed volume for each oxide, which the added thickness mostly repeats.", "note": "This is one small glass. Its step scatters from glass to glass by 0.6 to 1.2 V, depending on the layer, so only the mean of many is a prediction. A state's shares are of its weight inside VASP's PAW spheres, and another division would give other shares.", "zero_of_the_shifts": "The blank only adds HfO₂ to HfO₂, which should shift nothing, yet its vacuum step lies 0.26 ± 0.05 V from that of the stack with no layer, for an unknown cause. So the zero of these shifts is unsure by about that much, and those from the blank were mostly more negative than the measured ones. This layer's mean shift is negative from the blank and positive from the stack with no layer, so the calculation doesn't show which way it moves a threshold.", "threshold_shift_of_all_cells_V": {"mean": -0.094, "standard_error": 0.072, "cells": 128, "mean_from_the_stack_with_no_layer": 0.171}, "r2SCAN": {"vacuum_step_hafnia_less_silica_eV": -1.182, "slab_gap_eV": 4.286, "highest_filled_state_shares": {"O": 0.95, "Si": 0.01, "Hf": 0.02, "Zr": 0.01, "Gd": 0.01}, "lowest_empty_state_shares": {"O": 0.13, "Si": 0.0, "Hf": 0.22, "Zr": 0.62, "Gd": 0.03}, "threshold_shift_V": 0.216, "largest_force_left_eV_per_angstrom": 0.21, "dopants": {"Gd": {"effective_coordination_number": 5.24, "oxygen_bond_angstrom": 2.284, "share_of_its_oxygens_on_Si": 0.18, "share_of_its_oxygens_on_Hf": 0.73}, "Zr": {"effective_coordination_number": 5.54, "oxygen_bond_angstrom": 2.094, "share_of_its_oxygens_on_Si": 0.32, "share_of_its_oxygens_on_Hf": 0.52}}, "Si_O_Si_bridges": 43, "oxygens_on_one_Si": 10, "O_O_bonds": 0}, "HSE06_on_that_structure": {"slab_gap_eV": 5.427}, "structure_from_the_learned_potentials": {"cell_angstrom": [10.5, 10.5, 29.0], "elements": "O Si Si Si O O O Si O O O O O O O Si O O Si Si O O Si O O Si O O Si O Si O Si O Si O O O Si O O O O O Si Si O O O Si O O O O Si O O Si O O O O O Si O Si O Si Si Si O O O O Hf O O O Hf Hf O Hf O Hf Hf O O Hf O O O O Hf O O O O Hf Hf O O O Hf O O Hf O O O O Hf O Hf Hf O O Hf Hf Hf O O O O O O O O O Hf O O Hf Hf Hf Hf O O O O Hf O O O O O O O Zr O Zr Zr O O O O O O O O O O Gd O Zr Gd Zr Zr", "tags": "00010101100101010011101101110001011110000001000010010101011110101100010112121211111222221212111212222222112122211212121121221211112122121122211111111111111111111111111", "positions_angstrom": [[7.743, 0.365, 5.456], [9.655, 6.299, 8.075], [7.18, 1.645, 6.331], [8.67, 6.715, 10.943], [1.966, 5.513, 5.658], [2.312, 3.468, 9.492], [10.245, 7.582, 7.29], [2.143, 9.202, 10.206], [2.916, 10.285, 11.203], [6.762, 8.245, 5.262], [7.498, 1.3, 7.909], [0.69, 9.58, 10.914], [8.402, 5.485, 7.424], [6.562, 1.95, 14.336], [0.429, 5.288, 7.996], [1.449, 0.298, 11.8], [3.124, 0.401, 6.682], [3.268, 7.054, 7.42], [4.975, 8.531, 15.226], [2.966, 4.072, 15.287], [8.462, 5.111, 10.99], [9.973, 4.476, 5.705], [4.22, 7.303, 10.814], [4.127, 6.44, 12.18], [5.882, 6.712, 7.249], [0.235, 6.185, 12.97], [7.403, 7.634, 11.328], [7.222, 9.939, 9.964], [1.796, 0.036, 7.552], [5.55, 1.588, 6.132], [4.544, 6.226, 8.007], [1.116, 0.45, 13.352], [3.195, 3.532, 8.099], [9.304, 6.972, 9.498], [9.6, 3.98, 11.381], [1.203, 1.735, 11.127], [0.346, 4.826, 12.102], [1.057, 1.199, 8.447], [6.973, 10.341, 8.458], [4.412, 6.795, 5.122], [4.245, 4.676, 7.625], [9.366, 8.758, 5.27], [4.045, 2.17, 8.208], [6.97, 5.464, 14.356], [7.913, 9.271, 5.851], [8.308, 4.665, 6.027], [7.144, 5.593, 5.223], [2.264, 9.379, 8.598], [1.854, 4.416, 16.421], [2.872, 6.86, 5.843], [5.365, 10.351, 8.1], [4.753, 6.386, 9.594], [7.734, 9.245, 7.499], [2.692, 7.719, 10.48], [6.051, 6.814, 5.637], [10.161, 3.255, 10.01], [7.751, 3.126, 6.001], [6.658, 9.117, 11.242], [7.115, 0.395, 16.409], [6.444, 8.497, 14.444], [4.7, 10.073, 15.559], [1.903, 3.441, 7.087], [9.622, 7.134, 12.227], [0.908, 4.65, 6.564], [9.108, 1.313, 14.583], [3.218, 6.708, 13.492], [0.64, 10.018, 6.581], [0.274, 8.526, 6.09], [4.538, 0.976, 7.25], [1.061, 2.401, 9.663], [1.712, 7.989, 5.452], [5.129, 8.627, 10.992], [8.804, 3.905, 20.067], [2.219, 5.693, 22.056], [9.967, 2.151, 19.765], [10.192, 2.198, 21.85], [8.998, 9.076, 14.541], [2.22, 9.194, 22.059], [4.709, 2.13, 19.747], [4.781, 5.724, 19.72], [3.242, 9.172, 18.161], [9.947, 5.586, 19.777], [0.898, 2.255, 18.341], [3.685, 9.192, 23.457], [6.35, 0.45, 22.355], [7.465, 2.201, 22.058], [4.937, 5.699, 21.873], [6.35, 7.448, 22.355], [3.409, 2.074, 17.971], [4.98, 0.446, 23.83], [3.564, 7.444, 20.019], [7.796, 3.95, 23.874], [9.909, 9.152, 19.771], [8.606, 2.121, 18.22], [1.067, 0.461, 16.32], [7.462, 9.199, 22.06], [3.624, 3.89, 19.96], [3.685, 2.192, 23.457], [8.942, 2.198, 23.438], [10.234, 7.448, 23.804], [7.794, 0.451, 23.872], [10.191, 5.697, 21.85], [3.684, 5.693, 23.455], [4.937, 9.198, 21.874], [0.822, 7.432, 20.171], [2.055, 0.456, 18.442], [2.537, 7.442, 23.873], [6.118, 9.193, 18.314], [2.537, 3.943, 23.873], [4.981, 7.444, 23.83], [1.105, 0.443, 22.338], [6.121, 3.953, 20.118], [2.117, 7.426, 18.495], [1.105, 3.943, 22.335], [3.529, 0.45, 19.938], [2.537, 0.442, 23.878], [7.47, 3.794, 18.467], [8.942, 5.697, 23.437], [5.845, 5.334, 16.013], [9.025, 5.132, 17.894], [10.236, 3.944, 23.806], [8.781, 7.327, 19.622], [10.233, 0.448, 23.805], [4.981, 3.946, 23.831], [6.104, 7.371, 20.1], [4.938, 2.2, 21.874], [6.083, 0.469, 20.182], [8.684, 9.254, 17.982], [4.644, 9.182, 19.732], [7.163, 3.808, 16.359], [2.22, 2.192, 22.059], [7.304, 7.576, 18.232], [1.105, 7.444, 22.335], [8.941, 9.197, 23.438], [7.395, 0.422, 18.444], [7.464, 5.698, 22.058], [5.238, 7.297, 16.286], [8.819, 0.362, 19.988], [7.795, 7.447, 23.872], [6.35, 3.948, 22.356], [10.19, 9.198, 21.85], [10.028, 3.564, 15.406], [0.85, 0.44, 20.173], [0.9, 5.588, 18.381], [6.278, 5.645, 18.085], [3.357, 5.392, 14.421], [0.901, 7.265, 16.551], [10.448, 5.408, 16.438], [0.782, 9.22, 18.326], [7.468, 0.034, 14.388], [8.08, 7.261, 14.382], [3.412, 5.746, 18.199], [6.043, 2.126, 18.2], [8.189, 7.093, 16.347], [6.953, 10.068, 12.478], [0.862, 3.935, 20.231], [4.452, 3.83, 15.953], [2.426, 2.765, 14.549], [1.648, 6.908, 13.155], [3.766, 8.002, 14.257], [9.974, 6.078, 14.425], [5.214, 1.613, 16.144], [8.897, 3.175, 12.584], [8.164, 3.187, 14.482], [10.277, 9.102, 16.331], [0.652, 1.716, 14.864], [2.2, 3.901, 18.548]]}, "structure_after_r2SCAN": {"cell_angstrom": [10.5, 10.5, 29.0], "elements": "O Si Si Si O O O Si O O O O O O O Si O O Si Si O O Si O O Si O O Si O Si O Si O Si O O O Si O O O O O Si Si O O O Si O O O O Si O O Si O O O O O Si O Si O Si Si Si O O O O Hf O O O Hf Hf O Hf O Hf Hf O O Hf O O O O Hf O O O O Hf Hf O O O Hf O O Hf O O O O Hf O Hf Hf O O Hf Hf Hf O O O O O O O O O Hf O O Hf Hf Hf Hf O O O O Hf O O O O O O O Zr O Zr Zr O O O O O O O O O O Gd O Zr Gd Zr Zr", "tags": "00010101100101010011101101110001011110000001000010010101011110101100010112121211111222221212111212222222112122211212121121221211112122121122211111111111111111111111111", "positions_angstrom": [[7.743, 0.365, 5.456], [9.655, 6.299, 8.075], [7.18, 1.645, 6.331], [8.715, 6.444, 10.94], [1.966, 5.513, 5.658], [2.327, 3.444, 9.501], [10.245, 7.582, 7.29], [2.232, 9.107, 10.18], [3.031, 10.217, 11.114], [6.762, 8.245, 5.262], [7.498, 1.3, 7.909], [0.787, 9.476, 10.896], [8.402, 5.485, 7.424], [6.915, 1.345, 14.312], [0.429, 5.288, 7.996], [1.574, 0.188, 11.747], [3.124, 0.401, 6.682], [3.268, 7.054, 7.42], [5.125, 7.924, 15.197], [3.325, 3.502, 15.106], [8.484, 4.849, 10.946], [9.973, 4.476, 5.705], [4.293, 7.168, 10.86], [4.154, 6.14, 12.098], [5.882, 6.712, 7.249], [0.302, 5.835, 13.003], [7.435, 7.369, 11.113], [7.163, 9.853, 9.959], [1.796, 0.036, 7.552], [5.55, 1.588, 6.132], [4.544, 6.226, 8.007], [1.317, 0.14, 13.312], [3.195, 3.532, 8.099], [9.45, 6.822, 9.574], [9.606, 3.705, 11.339], [1.292, 1.651, 11.142], [0.358, 4.518, 12.082], [1.057, 1.199, 8.447], [6.973, 10.341, 8.458], [4.412, 6.795, 5.122], [4.245, 4.676, 7.625], [9.366, 8.758, 5.27], [4.045, 2.17, 8.208], [7.337, 4.766, 14.28], [7.913, 9.271, 5.851], [8.308, 4.665, 6.027], [7.144, 5.593, 5.223], [2.264, 9.379, 8.598], [2.262, 3.625, 16.36], [2.872, 6.86, 5.843], [5.365, 10.351, 8.1], [4.834, 6.361, 9.574], [7.734, 9.245, 7.499], [2.792, 7.636, 10.469], [6.051, 6.814, 5.637], [10.17, 3.076, 9.941], [7.751, 3.126, 6.001], [6.786, 8.883, 11.214], [7.442, -0.313, 16.359], [6.582, 7.924, 14.364], [4.904, 9.433, 15.706], [1.903, 3.441, 7.087], [9.563, 6.741, 12.351], [0.908, 4.65, 6.564], [9.486, 0.79, 14.578], [3.253, 6.272, 13.438], [0.64, 10.018, 6.581], [0.274, 8.526, 6.09], [4.538, 0.976, 7.25], [1.115, 2.333, 9.676], [1.712, 7.989, 5.452], [5.212, 8.461, 11.185], [9.332, 3.121, 19.915], [2.739, 4.869, 21.962], [10.453, 1.35, 19.672], [10.712, 1.374, 21.756], [9.249, 8.395, 14.695], [2.74, 8.37, 21.965], [5.22, 1.346, 19.684], [5.246, 4.91, 19.676], [3.728, 8.365, 18.133], [10.446, 4.809, 19.714], [1.363, 1.452, 18.256], [4.206, 8.368, 23.362], [6.87, -0.374, 22.261], [7.985, 1.377, 21.963], [5.457, 4.875, 21.778], [6.87, 6.624, 22.261], [3.889, 1.336, 17.897], [5.5, -0.378, 23.735], [4.097, 6.639, 19.929], [8.316, 3.126, 23.779], [10.438, 8.369, 19.676], [9.068, 1.346, 18.13], [1.568, -0.218, 16.253], [7.982, 8.375, 21.966], [4.135, 3.085, 19.893], [4.205, 1.368, 23.363], [9.462, 1.374, 23.343], [10.754, 6.624, 23.71], [8.314, -0.373, 23.778], [10.711, 4.873, 21.756], [4.204, 4.869, 23.36], [5.457, 8.374, 21.779], [1.369, 6.637, 20.079], [2.563, -0.337, 18.365], [3.057, 6.618, 23.779], [6.627, 8.358, 18.276], [3.058, 3.119, 23.778], [5.501, 6.62, 23.736], [1.626, -0.381, 22.244], [6.642, 3.131, 20.059], [2.637, 6.626, 18.422], [1.625, 3.119, 22.241], [4.053, -0.33, 19.825], [3.057, -0.382, 23.784], [7.937, 3.021, 18.381], [9.462, 4.873, 23.343], [6.314, 4.809, 16.039], [9.407, 4.582, 17.824], [10.756, 3.12, 23.711], [9.33, 6.57, 19.683], [10.753, -0.376, 23.711], [5.501, 3.122, 23.737], [6.621, 6.565, 20.086], [5.458, 1.376, 21.78], [6.598, -0.33, 20.09], [9.188, 8.398, 17.883], [5.151, 8.387, 19.661], [7.545, 3.136, 16.336], [2.74, 1.368, 21.965], [7.838, 6.761, 18.321], [1.625, 6.62, 22.241], [9.461, 8.373, 23.343], [7.862, -0.38, 18.338], [7.984, 4.874, 21.964], [5.279, 6.545, 16.089], [9.339, -0.44, 19.845], [8.315, 6.623, 23.778], [6.87, 3.124, 22.262], [10.71, 8.374, 21.756], [10.402, 3.029, 15.289], [1.371, -0.362, 20.087], [1.35, 4.79, 18.305], [6.67, 4.896, 18.114], [3.222, 4.839, 14.194], [1.464, 6.498, 16.495], [10.926, 4.705, 16.386], [1.292, 8.455, 18.223], [7.917, -0.519, 14.393], [8.188, 6.686, 14.37], [3.857, 4.924, 18.165], [6.523, 1.364, 18.143], [7.978, 6.308, 16.308], [7.371, 9.627, 12.49], [1.373, 3.134, 20.154], [4.848, 3.394, 15.683], [2.859, 2.124, 14.435], [1.698, 6.616, 13.069], [3.823, 7.528, 14.259], [10.21, 5.655, 14.522], [5.531, 1.011, 16.081], [8.959, 2.78, 12.475], [8.427, 2.655, 14.425], [10.911, 8.394, 16.161], [1.05, 1.219, 14.95], [2.687, 3.107, 18.478]]}, "run_times": ["melt and quench of 2 cells with the learned potential PET-MAD, 64 runs (167 atoms): 2,199 to 8,080 s each on 4 vCPUs (AMD EPYC, Intel Xeon).", "r²SCAN relaxation in VASP, 128 runs (167 atoms): 835 to 5,429 s each on 16 vCPUs (AMD EPYC, Intel Xeon).", "HSE06 single point in VASP, 4 runs (167 atoms): 1,705 to 3,071 s each on 16 vCPUs (AMD EPYC, Intel Xeon)."]}